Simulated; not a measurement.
{"formula": "KEr2CuS4", "space_group": "Cmcm", "property": "relaxed structure and formation energy", "method": {"name": "r²SCAN", "program": "our DFT code", "known_error": "On compounds of trivalent lanthanides with 4f in the core in our tests, it missed measured volumes by 1.5% and five formation enthalpies by 0.1 eV per atom on average. Its competing phases and elements may have used any of our builds. Put on one zero, their energies agreed within 0.13 meV per atom in nine of ten, but about one magnetic run in fifty ended in another state."}, "notes": ["A learned potential took the relaxation's first steps, and DFT finished it. No distortion of lower symmetry was looked for, except any that an order of spins or orbitals brings, so the crystal may be unstable against one.", "The hull is built from a list of measured and predicted phases of these elements, in the same method. Most of those were relaxed by a learned potential and then loosely by DFT, which in a few left the potential's cell as it was.", "A label such as S1 counts that element's sites, in the structure's order.", "The formation energy is relative to bcc K, hcp Er (taken without spin, though weak 5d moments would lower that metal by about 20 meV per atom in r²SCAN with 4f frozen), fcc Cu and orthorhombic S₈.", "Our list of phases has no other structure of this formula, so none was compared.", "Er is calculated as trivalent, with its 4f electrons held in the core, so their moment and levels are left out. Its PAW file is pslibrary's, regenerated with an added f projector that was set by agreement with VASP.", "Holding 4f in the core leaves false steps in formation energy from one lanthanide to the next. The energy above the hull mostly cancels these steps. A frozen 4f shell overstates the lanthanides' contraction. In our r²SCAN tests against measured cells, insulators' volumes were typically 2% too large with Pr or Nd and 1 to 2% too small with Dy to Tm, against 0.5% too large with Y, La or Lu.", "r²SCAN puts Cu's and Ag's filled d levels too high, so such a compound's gap is typically 0.6 to 1.1 eV too narrow, and can close."], "structure": {"cell": {"a": 3.913, "b": 13.337, "c": 13.588}, "sites": [["K", "4c", 0, 0.1095, 0.25], ["Er", "8f", 0, 0.3657, 0.0631], ["Cu", "4c", 0, 0.8365, 0.25], ["S", "4a", 0, 0, 0], ["S", "4c", 0, 0.4307, 0.25], ["S", "8f", 0, 0.263, 0.6103]], "relaxed_in": "r²SCAN", "before_relaxation": {"source": "a calculated one, made by putting other elements into a structure from the Materials Project or the Crystallography Open Database and relaxing it with the learned potential PET-OMat", "space_group": "Cmcm", "cell": {"a": 3.931, "b": 13.438, "c": 13.667}, "sites": [["K", "4c", 0, 0.1093, 0.25], ["Er", "8f", 0, 0.3661, 0.0632], ["Cu", "4c", 0, 0.8364, 0.25], ["S", "4a", 0, 0, 0], ["S", "4c", 0, 0.4303, 0.25], ["S", "8f", 0, 0.2621, 0.6094]]}}, "values": {"formation_energy_eV_per_atom": -1.932, "energy_above_hull_meV_per_atom": 0, "band_gap_eV": 1.22, "gap_is_direct": false, "least_direct_gap_eV": 1.33, "density_g_per_cm3": 5.3, "volume_Å3_per_atom": 22.16, "magnetic_order_without_4f_moments": "none", "dimensions_of_bonding": 3, "is_polar": false, "nearest_neighbours_Å": {"Cu–S": 2.32, "Er–S": 2.68, "K–S": 3.08}, "neighbours": {"K": "8 S (2 at 3.08, 4 at 3.21 and 2 at 3.70 Å) and 3 Cu (2 at 3.61 and 1 at 3.64 Å) [1 more S at 4.28 Å]", "Er": "6 S (3 at 2.68, 1 at 2.73 and 2 at 2.79 Å) and 2 Cu at 3.23 Å [ErS₆ octahedron, angles 83 to 95°]", "Cu": "4 S at 2.32 Å and 4 Er at 3.23 Å [CuS₄ tetrahedron, angles 108 to 115°]", "S1": "4 Er at 2.79 Å and 2 K at 3.70 Å", "S2": "2 Cu at 2.32 Å (115° apart), 2 Er at 2.68 Å and 2 K at 3.08 Å", "S3": "1 Cu at 2.32 Å, 3 Er (2 at 2.68 and 1 at 2.73 Å) and 2 K at 3.21 Å"}, "shortest_distances_of_other_pairs_Å": {"K–K": 3.91, "Er–Er": 3.91, "Cu–Cu": 3.91}, "lowest_mixture_of_other_formulas": [{"formula": "K2Er4Cu4S9", "space_group": "C2/m", "share_of_atoms": 0.594, "formation_energy_eV_per_atom": -1.663, "structure_is_by_analogy": true}, {"formula": "KErS2", "space_group": "R-3m", "share_of_atoms": 0.25, "formation_energy_eV_per_atom": -2.19, "structure_is_from": "the Materials Project"}, {"formula": "Er2S3", "space_group": "Ia-3", "share_of_atoms": 0.156, "formation_energy_eV_per_atom": -2.407, "structure_is_by_analogy": true}], "energy_above_that_mixture_meV_per_atom": -21}, "notes_on_the_results": {"notes": ["Through its 6 S, Er shares edges with 5 Er and 2 Cu, and corners with 3 Er (Er–S–Er 142 to 180°) and 1 Cu. Through its 4 S, Cu shares edges with 4 Er, and corners with 2 Er and 2 Cu (Cu–S–Cu 115°). That count leaves out K.", "The Er₂S₃ in the mixture lies 11 meV per atom below a measured form, which is in space group P2_1/m (COD 1526828).", "The relaxed crystal is itself among the listed phases, one built by analogy with a form of KHo₂CuS₄.", "No moments survive from a start with parallel spins.", "The band gap is indirect, from Γ to the zone-boundary point k = (0, 1, 0). The least direct gap lies at the zone-boundary point k = (0, 1, 0). Here k is in the reciprocal axes of the conventional cell."]}, "run_times": {"relaxation_and_ground_state": ["The learned potential PET-OMat, first guess at the structure, which DFT may not use (16 atoms): 13 s on 4 vCPUs (Intel Xeon).", "Our DFT code, r²SCAN single point (16 atoms, 24 k-points, spin-polarised): 27 s on 4 vCPUs (Intel Xeon).", "Our DFT code, r²SCAN single point (16 atoms, 180 k-points): 7 s on 16 vCPUs (AMD EPYC).", "Our DFT code, r²SCAN relaxation (16 atoms, 24 k-points, 5 steps): 41 s on 4 vCPUs (Intel Xeon).", "Our DFT code, r²SCAN single point with band energies (16 atoms, 24 k-points, bands at 82 k-points): 19 s on 16 vCPUs (Intel Xeon).", "Our DFT code, r²SCAN single point with band energies (16 atoms, 24 k-points, bands at 21 k-points): 34 s on 4 vCPUs (Intel Xeon).", "Together these used 15 vCPU-minutes."]}}